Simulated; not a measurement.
{"formula": "InP", "space_group": "F-43m", "property": "a dopant's or impurity's charge states, levels and formation energy", "of": {"defect": "Fe on In's site"}, "series": ["Guests on In's site in InP (F-43m)", "Fe on In's site in different crystals"], "results": {"r²SCAN+rVV10": {"method": {"name": "r²SCAN+rVV10 supercell at one k-point, searched from several starting structures in PBEsol, corrected for its size, and set against HSE06's band edges, with the energies of the states that are stable or nearly so from a larger supercell of 128 atoms at four k-points", "program": "VASP 6.6.1 for the supercells and the alignment of the band edges, and our DFT code for the host's permittivities, gap in HSE06 and competing phases, with our own scripts for the search, the relaxations and the size correction", "known_error": "As it's run here, against 45 measured levels of 3d metals on a site (19 in Si or Ge), this method was 0.21 eV off on average, or 17% of the gap (101% at worst), and mostly too high, where guessing mid-gap is 24% off. Any that it didn't find in the gap (8) count as at its edge. That missed our pass mark, since it often mistook the change from one guest to another. As it's run here, 30 levels of 3d metals were 0.19 eV from measured ones on average, or 22% of their mean depth, and mostly too high. Any that it didn't find in the gap (1) count as at its edge. The tests of the method as it's run here weren't blind: the calculation, and our rules for which values count, were refined after results on those cases had been seen, though nothing was fitted to them. With earlier builds and no larger supercell, a blind test passed our mark on 28 levels of Ti to Cu, nearly all in tetrahedral semiconductors, whose depths were 0.18 eV from measured ones on average (21% of the mean depth), though both in gaps of over 3.5 eV were 0.8 eV too high. Formation energies were checked only for 8 interstitial 3d metals in Si, and were 0.43 eV (16%) from measured ones on average, and mostly too low.", "formation_energies": "They are VASP's, all lowered by 0.01 eV, which is our DFT code's difference from it on single points at a charge of 0, each with its own elements. That is because VASP's PAW files here are lighter."}, "values": {"host_band_gap_in_HSE06_eV": 1.42, "stable_charges": [0, -1], "transition_levels": [{"charges": "0/-1", "above_valence_band_eV": 0.92, "below_conduction_band_eV": 0.5}], "formation_energy_with_fermi_level_at_valence_band_top_eV": {"0": 1.63, "-1": 2.54, "-2": 4.37}, "formation_energy_with_fermi_level_in_mid_gap_eV": 1.63, "growth_for_these_energies": {"favours_the_defect": "most", "chemical_potentials_from_elements_at_0_K_eV": {"Fe": -0.25, "In": 0.0}, "in_equilibrium_with": ["solid FeP from the Materials Project"]}, "unpaired_electrons": {"0": 5, "-1": 4}, "capture_of_a_carrier": {"check_of_the_relaxation_energy": {"method": "r²SCAN+rVV10 in VASP, on its own structures, corrected for each cell's size", "in_the_first_supercell_at_one_k_point_eV": 0.11, "in_128_atoms_with_four_k_points_eV": 0.1}, "charge_before": -1, "captures": "hole", "zero_phonon_line_eV": 0.92, "relaxation_energy_eV": 0.11, "mean_phonon_energy_meV": null, "huang_rhys_factor": null, "classical_barrier_to_nonradiative_capture_eV": null, "emission_peak_if_radiative_eV": 0.8, "emission_width_at_300_K_eV": 0.18}}, "bader_charges": {"method": "Bader's partition of r²SCAN+rVV10's density in our DFT code, on VASP's structures and spins, in units of e. They are usually much smaller than formal charges.", "by_the_cell's_charge": {"0": {"guest": 0.96, "atom_that_it_replaces": 0.97, "nearest_neighbours": [{"element": "P", "count": 4, "mean_charge": -0.96, "in_the_perfect_crystal": -0.97}]}, "−1": {"guest": 0.84, "atom_that_it_replaces": 0.97, "nearest_neighbours": [{"element": "P", "count": 4, "mean_charge": -0.98, "in_the_perfect_crystal": -0.97}]}}}, "second_code": {"method": "Our DFT code repeated the stable states in r²SCAN+rVV10 as single points on VASP's structures and spins, with its own PAW files and its own energies of the elements. It then searched each for a lower electronic state, with the spin free and the atoms held. The structures, the band edges, any change in a larger supercell and any hydrogen-like estimate are taken from the first calculation, so those aren't checked.", "levels_above_valence_band": {"(0/−1)": {"VASP_eV": 0.92, "dft_eV": 0.91, "difference_as_percent_of_the_gap": -0.6}}, "formation_energy_from_the_elements_in_mid_gap": {"VASP_eV": 1.38, "dft_eV": 1.38, "difference_as_percent": -0.4}, "search_by_charge": {"0": "It found no state more than 0.05 eV lower.", "−1": "It found no state more than 0.05 eV lower."}}}, "HSE06": {"method": {"name": "HSE06 supercell at one k-point, with the atoms relaxed from where r²SCAN+rVV10 left them after a search in PBEsol, and corrected for its size, with r²SCAN+rVV10's changes of energy in a larger supercell of 128 atoms at four k-points", "program": "Our DFT code, after the semilocal runs in VASP 6.6.1, with our own scripts for the search, the relaxations and the size correction", "known_error": "As it's run here, against 45 measured levels of 3d metals on a site (19 in Si or Ge), this method was 0.18 eV off on average, or 16% of the gap (101% at worst), where guessing mid-gap is 24% off. Any that it didn't find in the gap (7) count as at its edge. That missed our pass mark, since it often mistook the change from one guest to another. As it's run here, 30 levels of 3d metals were 0.18 eV from measured ones on average, or 21% of their mean depth. Any that it didn't find in the gap (5) count as at its edge. The tests of the method as it's run here weren't blind: the calculation, and our rules for which values count, were refined after results on those cases had been seen, though nothing was fitted to them."}, "values": {"host_band_gap_eV": 1.41, "stable_charges": [0, -1], "transition_levels": [{"charges": "0/-1", "above_valence_band_eV": 0.58, "below_conduction_band_eV": 0.84}]}}, "DD-RSH-CAM": {"method": {"name": "DD-RSH-CAM supercell at one k-point, with the atoms relaxed from where r²SCAN+rVV10 left them after a search in PBEsol, and corrected for its size, with r²SCAN+rVV10's changes of energy in a larger supercell of 128 atoms at four k-points", "program": "Our DFT code, after the semilocal runs in VASP 6.6.1, with our own scripts for the search, the relaxations and the size correction", "known_error": "As it's run here, against 42 measured levels of 3d metals on a site (19 in Si or Ge), this method was 0.23 eV off on average, or 19% of the gap (89% at worst), where guessing mid-gap is 24% off. Any that it didn't find in the gap (7) count as at its edge. That missed our pass mark, since it often mistook the change from one guest to another. It gave no value for 3 more. As it's run here, 27 levels of 3d metals were 0.44 eV from measured ones on average, or 51% of their mean depth. We count that as a miss. Any that it didn't find in the gap (7) count as at its edge. It gave no value for 3 more, which may be the harder ones. The tests of the method as it's run here weren't blind: the calculation, and our rules for which values count, were refined after results on those cases had been seen, though nothing was fitted to them."}, "values": {"host_band_gap_eV": 1.45, "stable_charges": [0, -1], "transition_levels": [{"charges": "0/-1", "above_valence_band_eV": 0.68, "below_conduction_band_eV": 0.77}]}}}, "formation_energy_from_the_elements_in_mid_gap": {"about": "The guest comes from its element at 0 K, and any atom that it replaces returns to its own, so no compound limits their chemical potentials. The Fermi level is in the middle of HSE06's gap, and each method has its own lowest charge there. The elements have r²SCAN's structures and magnetic orders in each method, but for weak moments and moves worth under 0.05 eV, and any change that r²SCAN found in a larger supercell is added in each. Unless it's noted otherwise, the r²SCAN and rev-vdW-DF2 values are VASP's, shifted by our DFT code's difference from it on single points in r²SCAN. The HSE06 value comes from the same code and supercells as its levels, with no dispersion forces. The rev-vdW-DF2 value comes from single points in VASP on r²SCAN's structures and spins, at each charge within 0.5 eV of the lowest in r²SCAN. HSE06's and rev-vdW-DF2's formation energies haven't been checked against measurements. The charge in mid-gap is 0 in r²SCAN+rVV10, −1 in HSE06, 0 in rev-vdW-DF2. HSE06's value rests on elemental Fe, and a hybrid is poorly suited to a magnetic metal.", "r²SCAN+rVV10": {"program": "VASP, shifted towards our DFT code", "charge": 0, "energy_eV": 1.38}, "HSE06": {"program": "our DFT code", "charge": -1, "energy_eV": 0.81, "by_charge_with_fermi_level_at_valence_band_top_eV": {"0": 0.94, "−1": 1.51}}, "rev-vdW-DF2": {"program": "VASP, shifted towards our DFT code", "charge": 0, "energy_eV": 1.29}, "agreement": {"on_the_sign": "they agree", "spread_eV": 0.57, "spread_as_percent_of_the_mean_size": 49}}, "explaining_quantities": {"about": "These are for the first supercell, and the charges that came out stable, except those whose energy is only an estimate. Each functional relaxes from the last one's structure, and stops once it's predicted to gain under 8 meV more (16 in r²SCAN, after its first step), so distances may be a few hundredths of an Å off its own minimum, or still the last one's. One k-point can split bonds that should be equal, by as much as 6% for a soft centre in a narrow gap, and so a splitting of that size doesn't show a real distortion. A guest's move off its site may be false too. Orbitals are Kohn–Sham ones at the supercell's one k-point, which misses the band edges, and count from that functional's own valence-band top with no correction for the cell's charge, so they aren't transition levels. The nearest atoms needn't all be bonded.", "host_band_edges_on_r²SCAN+rVV10's_structure_with_the_mean_potentials_aligned": {"r²SCAN+rVV10": {"valence_band_top_eV": 0.0, "conduction_band_bottom_eV": 1.06}, "HSE06": {"valence_band_top_eV": -0.24, "conduction_band_bottom_eV": 1.18}}, "host_static_permittivity_in_r²SCAN_principal_values": [12.5, 12.5, 12.5], "r²SCAN+rVV10": {"moments_and_shares": "within VASP's atomic spheres", "nearest_atoms_of_the_replaced_atom_Å": {"P": [2.54, 2.55, 2.55, 2.55]}, "by_charge": {"0": {"nearest_atoms_Å": {"P": [2.34, 2.35, 2.37, 2.37]}, "guest_off_its_site_Å": 0.04, "largest_move_of_a_host_atom_Å": 0.23, "the_cell's_moment_μB": 5, "moment_on_the_guest_μB": 3.58, "highest_filled_orbital": {"eV": 0.02, "percent_on_the_guest": 7}, "lowest_empty_orbital": {"eV": 0.74, "percent_on_the_guest": 83}}, "-1": {"nearest_atoms_Å": {"P": [2.38, 2.38, 2.38, 2.38]}, "guest_off_its_site_Å": 0.05, "largest_move_of_a_host_atom_Å": 0.2, "the_cell's_moment_μB": 4, "moment_on_the_guest_μB": 3.28, "highest_filled_orbital": {"eV": 0.54, "percent_on_the_guest": 87}, "lowest_empty_orbital": {"eV": 1.3, "percent_on_the_guest": 85}}}}, "HSE06": {"moments_and_shares": "Hirshfeld's and Voronoi's, in our DFT code", "nearest_atoms_of_the_replaced_atom_Å": {"P": [2.54, 2.55, 2.55, 2.55]}, "by_charge": {"0": {"nearest_atoms_Å": {"P": [2.38, 2.38, 2.4, 2.4]}, "guest_off_its_site_Å": 0.03, "largest_move_of_a_host_atom_Å": 0.19, "the_cell's_moment_μB": 5, "moment_on_the_guest_μB": 3.88, "highest_filled_orbital": {"eV": -0.09, "percent_on_the_guest": 2}, "lowest_empty_orbital": {"eV": 1.5, "percent_on_the_guest": 57}}, "-1": {"nearest_atoms_Å": {"P": [2.41, 2.41, 2.42, 2.42]}, "guest_off_its_site_Å": 0.05, "largest_move_of_a_host_atom_Å": 0.16, "the_cell's_moment_μB": 4, "moment_on_the_guest_μB": 3.54, "highest_filled_orbital": {"eV": 0.03, "percent_on_the_guest": 5}, "lowest_empty_orbital": {"eV": 2.45, "percent_on_the_guest": 32}}}}, "DD-RSH-CAM": {"moments_and_shares": "Hirshfeld's and Voronoi's, in our DFT code", "nearest_atoms_of_the_replaced_atom_Å": {"P": [2.54, 2.55, 2.55, 2.55]}, "by_charge": {"0": {"nearest_atoms_Å": {"P": [2.41, 2.41, 2.42, 2.42]}, "guest_off_its_site_Å": 0.03, "largest_move_of_a_host_atom_Å": 0.16, "the_cell's_moment_μB": 5, "moment_on_the_guest_μB": 4.27, "highest_filled_orbital": {"eV": -0.11, "percent_on_the_guest": 1}, "lowest_empty_orbital": {"eV": 2.03, "percent_on_the_guest": 49}}, "-1": {"nearest_atoms_Å": {"P": [2.46, 2.46, 2.46, 2.46]}, "guest_off_its_site_Å": 0.04, "largest_move_of_a_host_atom_Å": 0.11, "the_cell's_moment_μB": 4, "moment_on_the_guest_μB": 3.76, "highest_filled_orbital": {"eV": -0.03, "percent_on_the_guest": 2}, "lowest_empty_orbital": {"eV": 2.69, "percent_on_the_guest": 2}}}}}, "structure": {"host": {"relaxed_in": "r²SCAN+rVV10", "relaxed_by": "our DFT code", "cell": {"a": 5.886}, "sites": [["In", "4a", 0, 0, 0], ["P", "4c", 0.25, 0.25, 0.25]], "starting_structure": "a measured one from the Crystallography Open Database"}, "defect_in_r²SCAN+rVV10": {"supercell_vectors_Å": [[-8.829, 0.0, 8.829], [0.0, 8.829, 8.829], [-8.829, 8.829, 0.0]], "the_16_nearest_atoms_from_the_guest_by_charge_Å": {"0": [["P", -1.34, 1.38, -1.34], ["P", 1.34, 1.39, 1.34], ["P", 1.38, -1.34, -1.38], ["P", -1.39, -1.34, 1.38], ["In", -0.02, -2.88, 2.92], ["In", 2.92, -2.88, -0.01], ["In", 0.0, -2.88, -2.93], ["In", -2.93, -2.88, 0.0], ["In", 2.91, 0.06, 2.91], ["In", -2.91, 0.05, -2.91], ["In", -2.93, 0.04, 2.92], ["In", 2.92, 0.05, -2.93], ["In", 2.91, 2.96, -0.01], ["In", -2.91, 2.95, 0.0], ["In", 0.0, 2.96, 2.91], ["In", 0.0, 2.95, -2.92]], "-1": [["P", 1.39, -1.34, -1.39], ["P", -1.39, -1.34, 1.38], ["P", -1.35, 1.42, -1.35], ["P", 1.35, 1.43, 1.35], ["In", -0.05, -2.86, 2.91], ["In", 2.91, -2.87, -0.04], ["In", 0.03, -2.86, -2.92], ["In", 2.89, 0.09, 2.89], ["In", -2.92, -2.86, 0.03], ["In", -2.9, 0.09, -2.9], ["In", 2.9, 0.03, -2.91], ["In", -2.91, 0.03, 2.9], ["In", 2.89, 2.95, 0.02], ["In", -2.9, 2.95, -0.03], ["In", 0.02, 2.96, 2.89], ["In", -0.03, 2.95, -2.9]]}}}, "notes": {"on all the methods": ["Charges from +1 to −3 were calculated, in a supercell of 54 atoms whose images lie 12.5 Å apart. There, at one mean-value k-point, away from Γ, VASP relaxed 37 defect structures with PBEsol, and then, with r²SCAN+rVV10, the best at each charge that the defect held. A relaxation stops, often at its first step in the second functional, once it is predicted to gain under 4 meV more in the first or 8 meV in the second (16 after its first step), and that gain is counted. One that runs out of steps may have up to 50 meV left. The size correction (after Kumagai and Oba) uses a static permittivity of 12.5. Of the structures in PBEsol, 12 began from random distortions, at charges of 0, −1 and −2. Where PBEsol left other forms near the best there, the lowest few were relaxed in r²SCAN+rVV10 too. That stage found no clearly lower state that is counted.", "Only the nearest neighbours are listed, so longer bonds may be left out.", "Every value leaves out spin–orbit coupling, which in r²SCAN+rVV10 narrows the host's gap by 0.03 eV (3%).", "The host was relaxed with its symmetry kept. On a coarser k-mesh that both codes took, VASP's gap with the supercell's PAW files differs from our DFT code's in HSE06 by −0.004 eV (−0.2%), and in DD-RSH-CAM by −0.016 eV (−1.1%).", "DD-RSH-CAM's share of exact exchange comes from the electronic permittivity in r²SCAN, and wasn't made self-consistent. Fitted to the screening in the random-phase approximation on r²SCAN's bands, its inverse range is 1.20 Å⁻¹.", "The search can still miss a lower structure. In 91 settled defects of a random sample, twelve further random starting structures at each charge that they held lowered the least energy at some Fermi level by over 0.1 eV in 11, in r²SCAN's first supercell. The median of those falls was 0.4 eV (17% of the gap), and the largest 1.9 eV. Counting unstable charges too, 27 of 424 states fell by over 0.1 eV. This record's values include no such further random structures.", "To scale any error here, 0.1 eV is 7.1% of this crystal's gap in HSE06. The tests and other runs of ours that the methods' notes cite mostly used earlier builds of the programs."], "on r²SCAN+rVV10": ["Aligned by the mean electrostatic potential, HSE06's valence-band top lies 0.24 eV below r²SCAN+rVV10's, and its conduction-band bottom 0.12 eV above r²SCAN+rVV10's, whose gap is 1.06 eV with the supercell's settings. Unless it is said below, a deep level stays put while those edges move, so its depth changes by that edge's shift.", "With r²SCAN+rVV10, VASP also relaxed the states that are stable or nearly so in a larger supercell, of 128 atoms whose images lie 16.6 Å apart, and corrected them likewise. That changed their energies by −0.03 eV at 0 and −0.01 eV at −1. In that cell they and the perfect crystal were last relaxed with four k-points in place of one, which by itself changed their energies by up to 0.01 eV. The results include those changes, while the structures and the relaxation that follows a capture are the first cell's. Any other charge takes the change of the nearest one that was repeated. Counting from the valence-band top, the first cell alone gave (0/−1) at 0.90 eV.", "At a charge of −1, with four unpaired electrons and 92% of the atoms' spin on one Fe, it has 4 P at 2.38 Å, where In had 4 P at 2.55 Å. At a charge of 0, with five unpaired electrons and 84% of the atoms' spin on one Fe, it has 4 P at 2.36 Å, where In had 4 P at 2.55 Å.", "At a charge of −1 the defect can capture a hole from the valence-band top, which frees 0.92 eV. The atoms then move, by 1.4 amu^½ Å in mass-weighted distance, and give 0.11 eV to phonons, so the emission peaks at 0.80 eV. Of that relaxation, 0.04 eV is the correction for the cell's size, mostly for the ions' polarisation beyond it. The motion and its forces are only those within the cell. They relax too little within the cell for the phonons' energy to be told from noise, but by a classical estimate the band is 0.18 eV wide at half its height at 300 K. As it came, that energy is 24 meV, for a Huang–Rhys factor of 4.7, which is only for information. The two states' parabolas cross 1.4 eV up, which is the classical barrier to capture without light. Any error in HSE06's gap passes into these energies. This isn't the light of a transition within Fe's own d or f shells, which wasn't calculated. With so little relaxation the barrier can't be told from noise either. In our tests of an earlier version of this method in GaN, emission peaks were 0.15 to 0.9 eV too low, or 4 to 26% of its gap.", "Where Fe has a partly filled d or f shell, its levels are less sure, since r²SCAN misplaces such a shell.", "With the Fermi level at the valence-band top, the formation energy is 7.01 eV at a charge of −3. By these runs that charge is never stable, and in a larger cell the defect may not keep it.", "At a charge of +1, where it isn't stable, the last carriers may be the band's own, which only so small a cell holds near the defect.", "The chemical potentials rest on energies at 0 K in r²SCAN+rVV10, by our DFT code, of the elements, the host and any competing phases, each relaxed within its symmetry and searched for lower magnetic states in small cells. Those phases were picked from lists of known and predicted crystals by earlier calculations and learned potentials' estimates, so one may have been missed. Unmeasured cells that seem to be only the host with a little of the guest weren't counted.", "The formation energy depends only on the difference between the two chemical potentials, and other pairs may give the same."], "on HSE06": ["Our DFT code then relaxed the perfect cell and five of the defect's structures in HSE06, on the same lattice but without dispersion forces. The perfect cell's atoms hardly moved. The valence-band top is the perfect cell's highest level, moved by HSE06's step from its k-point to the true top, and the gap of 1.4 eV is HSE06's by our DFT code.", "At each structure's end our DFT code searched for a lower electronic state, with the net spin free. The atoms were held in that search, so it can miss a state that is lower only once they have moved. At a charge of +1 it found a state 0.53 eV lower, with a net moment of 4.0 μB, which isn't counted, since a carrier is in a band or a wide orbital there, which gains too much by exchange with itself in so small a cell.", "With r²SCAN+rVV10, VASP also relaxed the states that are stable or nearly so in a larger supercell, of 128 atoms whose images lie 16.6 Å apart, and corrected them likewise. That changed their energies by −0.03 eV at 0 and −0.01 eV at −1. In that cell they and the perfect crystal were last relaxed with four k-points in place of one, which by itself changed their energies by up to 0.01 eV. HSE06 wasn't run in that cell, and its energies at those charges are given the same changes. Any other charge takes the change of the nearest one that was repeated.", "As the Fermi level rises through the gap, the defect's charge goes from 0 to −1. (0/−1) lies 0.58 eV above the valence-band top and 0.84 eV below the conduction-band bottom. No positive state was found to be stable in the gap.", "Counting from the valence-band top, the study from r²SCAN+rVV10's energies, in the same gap, has (0/−1) at 0.92 eV.", "At a charge of −1, with four unpaired electrons and 88% of the atoms' spin on one Fe, it has 4 P at 2.41 Å, where In had 4 P at 2.55 Å. At a charge of 0, with five unpaired electrons and 78% of the atoms' spin on one Fe, it has 4 P at 2.39 Å, where In had 4 P at 2.55 Å.", "In HSE06 some of the charge is in a band at a charge of −3, so that state is left out.", "The defect's own relaxation in HSE06 gained 0.16 eV at +1, 0.05 eV at 0, 0.05 eV at −1 and 0.03 eV at −2.", "At a charge of 0 the defect can capture an electron from the conduction-band bottom, which frees 0.84 eV. The atoms then move, by 1.1 amu^½ Å in mass-weighted distance, and give 0.15 eV to phonons, so the emission peaks at 0.68 eV. Of that relaxation, 0.05 eV is the correction for the cell's size, mostly for the ions' polarisation beyond it. The motion and its forces are only those within the cell. By the forces that set off that motion, the phonons' mean energy is 32 meV, and so the Huang–Rhys factor is 4.7. That makes the band 0.16 eV wide at half its height in the cold, and 0.22 eV at 300 K. The two states' parabolas cross 0.77 eV up, which is the classical barrier to capture without light. Any error in HSE06's gap passes into these energies. Stiff modes rule the phonons' mean energy, so the Huang–Rhys factor is a lower bound. This isn't the light of a transition within Fe's own d or f shells, which wasn't calculated. This hybrid's light, as it's calculated here, wasn't checked against measurement.", "Where Fe has a partly filled d or f shell, its levels are less sure, since its starting structures and spins come from semilocal functionals, and a hybrid too can misplace such a shell."], "on DD-RSH-CAM": ["Our DFT code then relaxed the perfect cell and five of the defect's structures in DD-RSH-CAM, on the same lattice but without dispersion forces. The perfect cell's atoms hardly moved. The valence-band top is the perfect cell's highest level, moved by DD-RSH-CAM's step from its k-point to the true top, and the gap of 1.5 eV is DD-RSH-CAM's by our DFT code. DD-RSH-CAM's share of exact exchange falls from 100% at short range to 10% at long range, which is the inverse of the crystal's electronic permittivity, and is half way between at 0.4 Å.", "At each structure's end our DFT code searched for a lower electronic state, with the net spin free. The atoms were held in that search, so it can miss a state that is lower only once they have moved. For the states that count it found none more than 0.03 eV lower.", "With r²SCAN+rVV10, VASP also relaxed the states that are stable or nearly so in a larger supercell, of 128 atoms whose images lie 16.6 Å apart, and corrected them likewise. That changed their energies by −0.03 eV at 0 and −0.01 eV at −1. In that cell they and the perfect crystal were last relaxed with four k-points in place of one, which by itself changed their energies by up to 0.01 eV. DD-RSH-CAM wasn't run in that cell, and its energies at those charges are given the same changes. Any other charge takes the change of the nearest one that was repeated.", "As the Fermi level rises through the gap, the defect's charge goes from 0 to −1. (0/−1) lies 0.68 eV above the valence-band top and 0.77 eV below the conduction-band bottom. No positive state was found to be stable in the gap.", "Counting from the valence-band top, the study from r²SCAN+rVV10's energies, in HSE06's gap of 1.4 eV, has (0/−1) at 0.92 eV. That puts (0/−1) 0.50 eV below HSE06's conduction-band bottom.", "At a charge of −1, with four unpaired electrons and 94% of the atoms' spin on one Fe, it has 4 P at 2.46 Å, where In had 4 P at 2.55 Å. At a charge of 0, with five unpaired electrons and 85% of the atoms' spin on one Fe, it has 4 P at 2.41 Å, where In had 4 P at 2.55 Å.", "In DD-RSH-CAM some of the charge is in a band at a charge of +1 and −2, so those are left out.", "The defect's own relaxation in DD-RSH-CAM gained 0.10 eV at 0, 0.13 eV at −1 and 0.59 eV at −3.", "At a charge of 0 the defect can capture an electron from the conduction-band bottom, which frees 0.77 eV. The atoms then move, by 1.4 amu^½ Å in mass-weighted distance, and give 0.19 eV to phonons, so the emission peaks at 0.59 eV. Of that relaxation, 0.05 eV is the correction for the cell's size, mostly for the ions' polarisation beyond it. The motion and its forces are only those within the cell. By the forces that set off that motion, the phonons' mean energy is 35 meV, and so the Huang–Rhys factor is 5.4. That makes the band 0.19 eV wide at half its height in the cold, and 0.25 eV at 300 K. The two states' parabolas cross 0.47 eV up, which is the classical barrier to capture without light. Any error in DD-RSH-CAM's gap passes into these energies. Stiff modes rule the phonons' mean energy, so the Huang–Rhys factor is a lower bound. This isn't the light of a transition within Fe's own d or f shells, which wasn't calculated. This hybrid's light, as it's calculated here, wasn't checked against measurement.", "Where Fe has a partly filled d or f shell, its levels are less sure, since its starting structures and spins come from semilocal functionals, and a hybrid too can misplace such a shell."]}, "run_times": ["HSE06 single point, with a search for lower states, in our DFT code, 2 runs (54 atoms): 11 to 27 s each on one H200.", "HSE06 relaxation, with a search for lower states, in our DFT code, 5 runs (54 atoms): 13 to 34 s each on one H200.", "HSE06 band edges of the host in our DFT code (2 atoms): 5 s on 16 vCPUs (AMD EPYC).", "HSE06 relaxation, with a search for lower states, in our DFT code (54 atoms): 27 s on one H100.", "DD-RSH-CAM single point, with a search for lower states, in our DFT code, 2 runs (54 atoms): 21 to 75 s each on one H200.", "DD-RSH-CAM relaxation, with a search for lower states, in our DFT code, 6 runs (54 atoms): 11 to 97 s each on one H200.", "DD-RSH-CAM band edges of the host in our DFT code (2 atoms): 7 s on 16 vCPUs (AMD EPYC).", "HSE06 single point of a reference in our DFT code, 2 runs (1 atoms): 20 to 43 s each on 8 vCPUs (AMD EPYC).", "r²SCAN+rVV10 single point, with a search for lower states, in our DFT code, 3 runs (54 atoms): 47 to 212 s each on 8 vCPUs (AMD EPYC, Intel Xeon).", "r²SCAN+rVV10 single point of a reference in our DFT code, 2 runs (1 atoms): 4 to 5 s each on 8 vCPUs (AMD EPYC)."]}